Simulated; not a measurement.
{"formula": "C12H18Al2Cl6S2", "space_group": "C2/c", "property": "point defect", "of": {"defect": "Cl vacancy", "site": ["Cl", "8f", 0.1742, 0.1346, 0.099]}, "method": {"name": "r²SCAN+rVV10 supercell at one k-point, searched from several starting structures in PBEsol, corrected for its size, and set against HSE06's band edges", "program": "VASP 6.6.1, with our DFT code for the band edges and the permittivity, and pydefect 0.10.1 for the correction", "known_error": "Seven anion vacancies' levels were 0.6 eV from measured ones on average; formation energies were 0.5 eV off for Schottky and Frenkel pairs, nearly all in halides, and a like calculation of neutral oxygen vacancies was 0.8 eV off."}, "notes": ["Charges from +3 to −1 were calculated, in a supercell of 80 atoms whose images lie 10.6 Å apart. There, at one mean-value k-point, away from Γ, VASP relaxed twelve defect structures with PBEsol, and then, with r²SCAN+rVV10, the best at each charge that the defect held. A relaxation stops, often at its first step in the second functional, once it is predicted to gain under 4 meV more in the first or 8 meV in the second, and that gain is counted. One that runs out of steps may have up to 50 meV left. The size correction (after Kumagai and Oba) uses a static permittivity of 3.1 to 3.6 by axis. Of two sites it is on the one that is lowest at a charge of +1, by 0.86 eV in PBEsol. Its other charges were started only there, and on another site its levels may differ.", "Only the nearest neighbours are listed, so longer bonds may be left out.", "The remaining notes are on the crystal's structure and ground state.", "In a crystal of molecules, the gap in r²SCAN+rVV10 was typically 35 to 45% narrower than by G₀W₀ in our tests."], "caution": "Some of these results are doubtful; see the notes after them.", "values": {"stable_charges": null, "transition_levels": null, "formation_energy_with_fermi_level_at_valence_band_top_eV": null, "formation_energy_with_fermi_level_in_mid_gap_eV": null}, "structure": {"cell": {"a": 18.17, "b": 10.844, "c": 13.141, "beta": 127.4}, "sites": [["Al", "8f", 0.1364, 0.1983, 0.2145], ["C", "8f", 0.0261, 0.1825, 0.7267], ["C", "8f", 0.0281, 0.4059, 0.7307], ["C", "8f", 0.0481, 0.0659, 0.6894], ["C", "8f", 0.0541, 0.2946, 0.7086], ["C", "8f", 0.1721, 0.5109, 0.0601], ["C", "8f", 0.2415, 0.0659, 0.8824], ["H", "8f", 0.0116, 0.0043, 0.8645], ["H", "8f", 0.0505, 0.5077, 0.216], ["H", "8f", 0.0711, 0.0855, 0.6313], ["H", "8f", 0.0952, 0.2941, 0.674], ["H", "8f", 0.1137, 0.4485, 0.0235], ["H", "8f", 0.1783, 0.4296, 0.6319], ["H", "8f", 0.1562, 0.5674, 0.9805], ["H", "8f", 0.2485, 0.1299, 0.9518], ["H", "8f", 0.224, 0.1174, 0.7992], ["S", "8f", 0.1393, 0.0273, 0.3265], ["Cl", "8f", 0.0052, 0.2511, 0.3969], ["Cl", "8f", 0.1742, 0.1346, 0.099], ["Cl", "8f", 0.2298, 0.329, 0.3543]], "relaxed_in": "r²SCAN+rVV10", "starting_structure": "a measured one from the Crystallography Open Database"}, "ground_state": {"method": "r²SCAN+rVV10", "program": "our DFT code", "energy_above_hull_meV_per_atom": 57, "magnetic_order": "none"}, "notes_on_the_results": {"notes": ["The band edges are HSE06's, by our DFT code, 5.2 eV apart. Aligned by the mean electrostatic potential, HSE06's valence-band top lies 0.38 eV below r²SCAN+rVV10's, and its conduction-band bottom 0.38 eV above r²SCAN+rVV10's, whose gap is 4.44 eV with the supercell's settings. Unless it is said below, a deep level stays put while those edges move, so its depth changes by that edge's shift.", "The defect's levels aren't settled, since at a charge of +3, 0 and −1 a run didn't finish or didn't settle.", "The study goes on without counting those runs of the defect, so none of the numbers below is settled. That leaves no calculated state at a charge of +3, though one there may be stable. It may lie far lower, so any formation energy below may be far too high, and any charge beyond those that were calculated is a guess. As the Fermi level rises through the gap, the defect's charge goes from +1 to 0, then −1. (+1/0) lies 2.89 eV above the valence-band top and 2.31 eV below the conduction-band bottom. (0/−1) lies 4.20 eV above the valence-band top and 0.99 eV below the conduction-band bottom.", "At a charge of +1, one Al atom nearby moves 1.4 Å away from the site, and then has 3 Cl at 2.08 to 2.32 Å and 1 S at 2.33 Å. At a charge of 0, with one unpaired electron and 54% of the atoms' spin on one Al, its nearest Al (at first 2.13 Å away) moves about 0.2 Å inwards. At a charge of −1, its nearest Al (at first 2.13 Å away) moves about 0.65 Å inwards.", "Formation energy, not settled: 2.42 eV with the Fermi level in mid-gap (−0.18 eV at the valence-band top and 1.72 eV at the conduction-band bottom), with a chemical potential, counted from the element at 0 K, of −1.43 eV for Cl, in equilibrium with elemental C, solid AlCl₃ from the Materials Project, solid CH₄ from the Materials Project, solid Al₂S₃ from the Materials Project and solid AlC₂H₇SCl₄. By these energies the crystal can't form from Cl₂ and H₂ at 1000 K and 1 bar (−1.20 eV for Cl and −0.71 eV for H), so, of the growths that its competing phases allow, the one that needs the least of those gases is taken, whether or not it is the best. Where the energy is below zero, the defect would form until it had moved the Fermi level. These energies put the crystal 57 meV per atom above its competing phases of other formulas, so it is taken as level with them, which narrows the chemical potentials' range or fixes them.", "At a charge of 0 the defect can capture a hole from the valence-band top, which frees 2.89 eV. Its luminescence isn't settled, since its levels aren't, so these numbers are only for information. The atoms then rearrange, by 11.3 amu^½ Å in mass-weighted distance, and give 1.96 eV to phonons, so the emission peaks at 0.93 eV. Of that relaxation, 0.27 eV is the correction for the cell's size, mostly for the ions' polarisation beyond it. The motion and its forces are only those within the cell. An atom moves by 1.5 Å or more, so that distance is too long if a like site lies nearer. By the forces that set off that motion, the phonons' mean energy is 28 meV, and so the Huang–Rhys factor is 70. That makes the band 0.55 eV wide at half its height in the cold, and 0.78 eV at 300 K. The two states' parabolas cross 0.11 eV up, which is the classical barrier to capture without light. Any error in HSE06's gap passes into these energies.", "At a charge of +3, 0 and −1 at least one starting structure didn't settle, or rearranged the whole cell, and is left out. It didn't settle on every site, so a lower one may have been missed.", "The remaining notes are on the crystal's structure and ground state.", "The crystal's relaxation moved far from the starting structure.", "Its volume ends 8% smaller than in the measured structure from which it began. The calculation leaves out thermal and zero-point expansion."]}, "run_times": {"this_property": ["Our DFT code, r²SCAN single point, 2 runs (80 atoms): 9 s (16 k-points) and 35 s (45 k-points) on 16 vCPUs.", "Our DFT code, r²SCAN single point with band energies, 4 runs (80 atoms): from 20 s (3×3×3 k-mesh, bands at 4 k-points) to 49 s (16 k-points, bands at 48 k-points) on 16 vCPUs (Intel Xeon), summing to 2.1 min.", "Our DFT code, HSE06 single point with band energies (80 atoms, 9 k-points, bands at 3 k-points): 4.8 min on 32 vCPUs (Intel Xeon).", "Our DFT code, r²SCAN DFPT Γ-point phonons, permittivity and Born charges with their ground state (80 atoms, 16 k-points, further k-points of its own for the field's response): 2.6 min on 16 vCPUs (AMD EPYC).", "pydefect, finite-size charge corrections, 12 runs: 2 to 3 s each on 4 vCPUs (AMD EPYC), summing to 30 s.", "Its runs, timed or not, include those on the perfect crystal, and any on an element, but not those behind its hull of competing phases."]}}